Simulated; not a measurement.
{"formula": "Mg5PdAu4", "space_group": "P4/mmm", "property": "orbital make-up of the electronic states", "method": {"name": "r²SCAN, with Löwdin's projections of the states", "program": "our DFT code", "known_error": "In our tests on 61 crystals, our DFT code and VASP agreed within 0.05 eV on a centre and 1 point on a share nine times in ten, but another choice of orbitals often changes a share by 10 to 60% of itself, and typically moves a centre by 0.1 eV, or by 0.3 for an early metal's d and 0.7 for a metal's p."}, "notes": ["Our DFT code projects the states on free atoms' orbitals, made orthogonal by Löwdin's method, and our own script averages over energy, so counts and shares are approximate.", "A shell's centre is the mean energy of the middle 80% of its filled states, over all its element's atoms, and its marks are the means around their 10% and 90% points. Its count includes its share of the bonds, so a formally empty shell has one too.", "Energies are from the Fermi level, and states are counted down to −12 eV. A shell may have gaps between its marks, so its centre is a mean and needn't be a level. Weight in a distant band can pull a mark far out, and the centre too.", "Densities of states are of both spins, and are converged to about 5%, except beside narrow peaks and in dips. Those at the Fermi level are averaged over about 0.1 eV, so beside a steep edge they take in its tail.", "These states are calculated without spin–orbit coupling, which would split Au 5d."], "caution": "Some of these results are doubtful; see the notes after them.", "values": {"filled_shells": {"Pd 4d": {"electrons_per_atom": 9.7, "centre_eV": -3.1, "lower_mark_eV": -4.3, "upper_mark_eV": -2.1}, "Au 5d": {"electrons_per_atom": 9.8, "centre_eV": -5.09, "lower_mark_eV": -6.1, "upper_mark_eV": -3.9}}, "states_at_the_fermi_level_per_eV_per_atom": 0.27, "mean_states_per_eV_per_atom_in_ranges_from_the_fermi_level": {"−1.5 to 0 eV": 0.28, "−0.3 to 0 eV": 0.29, "0 to 0.3 eV": 0.26, "0 to 1.5 eV": 0.27}, "shares_at_the_fermi_level_percent": {"Au 5d": 7, "Pd 4d": 6, "the rest": 88}, "states_at_the_fermi_level_per_eV_per_atom_of_its_element": {"Pd 4d": 0.15, "Au 5d": 0.046}}, "structure": {"cell": {"a": 3.234, "c": 16.38}, "sites": [["Mg", "1a", 0, 0, 0], ["Mg", "2g", 0, 0, 0.2035], ["Mg", "2g", 0, 0, 0.4062], ["Pd", "1d", 0.5, 0.5, 0.5], ["Au", "2h", 0.5, 0.5, 0.1018], ["Au", "2h", 0.5, 0.5, 0.3056]], "relaxed_in": "r²SCAN", "starting_structure": "a calculated one from the Alexandria database"}, "ground_state": {"method": "r²SCAN", "program": "our DFT code", "energy_above_hull_meV_per_atom": 1, "magnetic_order": "none"}, "notes_on_the_results": {"notes": ["Within 1.5 eV of the Fermi level the density of states, per eV and atom and averaged over about 0.1 eV, is highest (0.29) at −0.30 eV. Within 1.5 eV of the Fermi level it is lowest (0.24) at the upper end of that range.", "The rest of the states lies in shells that aren't named, such as most elements' outer s, or in no orbital, as between the atoms. At the Fermi level it is so large that the named shells are a poor description. Most metals' empty p shells aren't projected on, so their neighbours' counts and shares take in part of that weight."]}, "run_times": {"this_property": ["Our DFT code, r²SCAN single point with density of states (10 atoms, 363 k-points, 1,600-point k-mesh for the density of states): 17 s on 16 vCPUs (AMD EPYC)."]}}